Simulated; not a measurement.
{"formula": "RhPt3Cu", "space_group": "P2_1/m", "property": "magnetic ordering temperature, exchange couplings and magnons", "method": {"name": "r²SCAN linear response, with a classical Monte Carlo", "program": "The DFT code and UppASD 6.0.2"}, "notes": ["The spins are turned slightly, with all the electrons free to relax, and the energy is mapped on E = −Σ J e·e over pairs of unit vectors, so a positive J favours parallel spins.", "The Curie–Weiss temperature is much rougher than an ordering temperature, and can have the wrong sign where couplings compete.", "A coupling's neighbours are the number of such pairs that an atom of its first site has, on average.", "An element's sites are numbered as they come in the structure.", "The values leave out spin–orbit coupling.", "The remaining notes are on the crystal's structure and ground state.", "The magnetic orders were compared without spin–orbit coupling, which is strong on Rh, and can change which is lowest.", "r²SCAN can give a metal moments that are too large, or that the real one lacks, and can choose the wrong order."], "caution": "Some of these results are doubtful; see the notes after them.", "values": {"curie_temperature_K": 166, "mean_field_temperature_K": 307, "curie_weiss_temperature_K": 272, "model_keeps_the_order": true, "magnon_bandwidth_meV": 389, "mean_spins_with_what_they_induce_μB": {"Rh": 1.11, "Pt2": 0.4}, "chief_couplings": [{"pair": "Rh–Pt2", "distance_Å": 2.68, "neighbours": 1, "J_meV": 11.5}, {"pair": "Rh–Pt2", "distance_Å": 2.74, "neighbours": 3, "J_meV": 11.6}, {"pair": "Rh–Pt2", "distance_Å": 3.87, "neighbours": 2, "J_meV": 1.7}, {"pair": "Pt2–Pt2", "distance_Å": 2.74, "neighbours": 2, "J_meV": 5.4}, {"pair": "Rh–Rh", "distance_Å": 2.76, "neighbours": 2, "J_meV": 18.3}, {"pair": "Rh–Rh", "distance_Å": 6.61, "neighbours": 2, "J_meV": 4.0}, {"pair": "Rh–Rh", "distance_Å": 8.82, "neighbours": 2, "J_meV": -2.5}, {"pair": "Rh–Rh", "distance_Å": 8.82, "neighbours": 2, "J_meV": -0.2}]}, "structure": {"cell": {"a": 4.691, "b": 4.526, "c": 7.172, "beta": 108.89}, "sites": [["Rh", "2e", 0.131, 0.25, 0.1026], ["Pt", "2e", 0.3311, 0.25, 0.4919], ["Pt", "2e", 0.5399, 0.25, 0.9035], ["Pt", "2e", 0.9412, 0.25, 0.7019], ["Cu", "2e", 0.7327, 0.25, 0.301]], "relaxed_in": "r²SCAN", "starting_structure": "a calculated one from the Alexandria database"}, "ground_state": {"method": "r²SCAN", "program": "dft", "energy_above_hull_meV_per_atom": 89, "magnetic_order": "ferromagnetic", "kind_of_order_is_decided_in_this_method": false}, "notes_on_the_results": {"notes": ["In this calculation it is a metal. The moments on Pt1 (0.16 μB) and Pt3 (0.23 μB) count as induced, and not as spins. Induced moments are by Hirshfeld's partitioning.", "All of one atom's couplings add up to: Rh +91.4, Pt2 +63.8 meV. The model fades them out between 12 and 24 Å, and each sum is of the faded ones, though the chief couplings are given whole.", "In the model this order is stable against every small turn, so no spiral, canting or other order lies lower.", "In one direction its order has next to no stiffness, since its layers or chains are hardly coupled or since couplings cancel, and a lone layer or chain of such spins never quite orders. So the Monte Carlo's figure is only an estimate: the temperature at which the order spreads across the finite sample that was simulated, or across one of its layers. Whether and where the real crystal orders would depend on its anisotropy and on quantum fluctuations, which are left out.", "The magnons are from linear spin-wave theory without anisotropy, and the long waves' energy doesn't go as the square of their wavevector, so no stiffness is given for them. The higher magnons would be broadened by the electrons' spin flips. The model holds these small moments at a fixed size, so its magnons may be far off.", "The response is on a k-mesh of 640 points, with a smearing of 0.1 eV.", "Moments this small change their size as they turn, which the model leaves out, so the temperatures may be wrong by a factor of two or more.", "A metal's distant couplings converge slowly. In our test on 142 metals of up to 16 atoms, by the force theorem, a k-mesh 1.5 times as fine, with the couplings faded out by 36 Å, changed the mean-field temperature by a median 1%. It changed those stiffnesses and magnon speeds that we would give as values by a median 3%, and one in ten by over 14%, and it reversed the order's stability against small turns in 9 of the metals.", "The remaining notes are on the crystal's structure and ground state.", "The magnetic order is undecided, since the lowest states are too close to rank with confidence."]}, "run_times": {"this_property": ["r²SCAN single point (10 atoms, 96 k-points, spin-polarised, light settings): 21 s on 4 vCPUs (Intel Xeon).", "r²SCAN single point with exchange couplings (10 atoms, 640 k-points, spin-polarised): 6.3 min on 16 vCPUs (Intel Xeon).", "UppASD, classical Heisenberg Monte Carlo temperature scan with the model's ground state and spin waves (4 spins and 3,286 couplings per cell, supercells of some thousands of spins): 7.7 min on 4 vCPUs (AMD EPYC).", "Together these used 2.2 vCPU-hours."]}}